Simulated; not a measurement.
{"formula": "KScO2", "space_group": "R-3m", "property": "point defect", "of": {"defect": "Zr on Sc's site"}, "method": {"name": "DD-RSH-CAM supercell at one k-point, with the atoms held where r²SCAN left them after a search in PBEsol, and corrected for its size", "program": "VASP 6.6.1, with our DFT code for the band gap and the permittivities, and pydefect 0.10.1 for the correction", "known_error": "Seventeen donors' levels were 0.19 eV from measured ones on average, but the six deeper than 0.1 eV were 0.4 off and the worst 1.7."}, "notes": ["Charges from +1 to −1 were calculated, in a supercell of 64 atoms whose images lie 9.6 Å apart. There, at one mean-value k-point, away from Γ, VASP relaxed nine defect structures with PBEsol, and then, with r²SCAN, the best at each charge that the defect held. A relaxation stops, often at its first step in the second functional, once it is predicted to gain under 4 meV more in the first or 8 meV in the second, and that gain is counted. One that runs out of steps may have up to 50 meV left. The size correction (after Kumagai and Oba) uses a static permittivity of 8.4 to 19.0 by axis.", "VASP then ran DD-RSH-CAM on three of the defect's structures and on the perfect cell, with the atoms held. Those are the states that were stable in r²SCAN or might become so, with any other spin that lay lowest in PBEsol but that neither of the two could hold, and the hybrid hasn't tested any other charge. The valence-band top is the perfect cell's highest level, moved by r²SCAN's step from its k-point to the true top, and the gap of 7.1 eV is DD-RSH-CAM's by our DFT code. DD-RSH-CAM's share of exact exchange falls from 100% at short range to 28% at long range, which is the inverse of the crystal's electronic permittivity, and is half way between at 0.3 Å.", "Only the nearest neighbours are listed, so longer bonds may be left out.", "In our tests on nine oxides of Zn, Cd or main-group metals, DD-RSH-CAM's gap was always wider than the measured one, by 0.7 eV on average. So this gap may be too wide, and levels may lie nearer one edge or both than is given.", "The remaining notes are on the crystal's structure and ground state.", "The gap in r²SCAN is typically 20 to 30% too narrow, by our tests."], "caution": "Some of these results are doubtful; see the notes after them.", "values": {"host_band_gap_eV": 7.14, "stable_charges": [1, 0], "further_charges_may_be_stable": true, "transition_levels": [{"charges": "+1/0", "above_valence_band_eV": 6.27, "below_conduction_band_eV": 0.87}]}, "structure": {"cell": {"a": 3.213, "c": 18.314}, "sites": [["K", "3a", 0, 0, 0], ["Sc", "3b", 0, 0, 0.5], ["O", "6c", 0, 0, 0.226]], "relaxed_in": "r²SCAN", "starting_structure": "a calculated one from the Materials Project"}, "ground_state": {"method": "r²SCAN", "program": "our DFT code", "energy_above_hull_meV_per_atom": 0, "magnetic_order": "none"}, "notes_on_the_results": {"notes": ["As the Fermi level rises through the gap, the defect's charge goes from +1 to 0. (+1/0) lies 6.27 eV above the valence-band top and 0.87 eV below the conduction-band bottom. No negative state was found to be stable in the gap (but no starting structure put a second electron into the first one's distortion).", "Counting from the valence-band top, the study from r²SCAN's energies, in HSE06's gap of 5.4 eV, has (+1/0) at 4.69 eV. That puts (+1/0) 0.67 eV below HSE06's conduction-band bottom. That study's energy at a charge of 0 isn't plain r²SCAN's, whose self-interaction tends to spread a carrier. The trapped electron's energy is taken from its orbital, as calculated in the same structure without that carrier.", "At a charge of +1, it has 6 O at 2.12 Å, where Sc had 6 O at 2.15 Å. At a charge of 0, with one unpaired electron and 74% of the atoms' spin on one Zr, it has 6 O at 2.18 Å, where Sc had 6 O at 2.15 Å.", "With self-interaction taken out, the study in r²SCAN traps an electron 0.67 eV from the conduction-band bottom, at a charge of 0. Methods can differ by half an eV or more on such a carrier, even on one structure.", "Where Zr has a partly filled d or f shell, its levels are less sure, since its structures and spins come from semilocal functionals, and a hybrid too can misplace such a shell. At a charge of −1 the extra electrons spread widely from each of the search's usual starting structures that settled in PBEsol, whose conduction band lies too low. So three distorted starting structures were relaxed again at a k-point where that band lies 0.40 eV higher. None gave a settled structure with those electrons localised in the gap. A DX centre isn't ruled out."]}, "run_times": {"this_property": ["Our DFT code, r²SCAN DFPT permittivity and Born charges with their ground state (4 atoms, 196 k-points, further k-points of its own for the field's response): 10 s on 4 vCPUs (AMD EPYC).", "Our DFT code, RPA@r²SCAN dielectric matrix at one q-point with its ground state (4 atoms, 16 k-points, 490 empty bands, 150 eV screening cutoff): 3 s on 4 vCPUs (Intel Xeon).", "Our DFT code, DD-RSH-CAM single point (4 atoms, 100 k-points): 77 s on 16 vCPUs (Intel Xeon).", "Our DFT code, DD-RSH-CAM's screened stand-in single point with band energies (4 atoms, 100 k-points, bands at 4 k-points): 73 s on 16 vCPUs (Intel Xeon).", "Our DFT code, r²SCAN single point (4 atoms, 196 k-points): 2 s on 4 vCPUs (AMD EPYC).", "Our DFT code, HSE06 single point with band energies (4 atoms, 100 k-points, bands at 4 k-points): 77 s on 16 vCPUs (Intel Xeon).", "Our DFT code, r²SCAN single point with band energies (4 atoms, 432 k-points, bands at 4 k-points): 4 s on 4 vCPUs (AMD EPYC).", "Our DFT code, r²SCAN DFPT Γ-point phonons, permittivity and Born charges with their ground state (4 atoms, 196 k-points, further k-points of its own for the field's response): 13 s on 4 vCPUs (AMD EPYC).", "pydefect, finite-size charge corrections, 15 runs: 2 to 6 s each on 4 vCPUs (AMD EPYC), summing to 42 s.", "Its runs, timed or not, include those on the perfect crystal, and the semilocal search for the defect's structures."]}}